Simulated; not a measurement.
{"fragment": "COOH", "formula": "CHO2", "covered_by": "CO*, 6 in the cell, or 5.6 a nm²", "face": "Rh(211)", "about": "Part of a network of reactions for the thermal atomic layer deposition of Rh on itself. The slab was cut from the crystal at rev-vdW-DF2's lattice (a = 3.811 Å), and is 8.4 Å thick, with its lowest 50% of atoms held. It has (111) terraces three atoms wide, between (100) steps. In rev-vdW-DF2's tests of this slab with Cl, CO and an adatom, a finer k-mesh than the energies' moved an energy of adsorption by up to 0.02 eV (1.3%), a wider cell (where the site was the same) by 0.006 eV (0.4%), and more held layers by 0.03 eV (1.7%), where the percentages are of those energies' mean size. The clean slab has no moment in rev-vdW-DF2, but r²SCAN+rVV10 has a magnetic state that is 2 meV an atom lower, which isn't used.", "method": "Plane-wave PAW DFT in our DFT code. rev-vdW-DF2 made the structures and vibrations, from starts that learned potentials proposed, and r²SCAN+rVV10, optB88-vdW and RPBE are single points on those structures. optB88-vdW is close kin to rev-vdW-DF2, so their agreement shows little. RPBE has no dispersion, so it binds large fragments too weakly, to the slab and to each other. A star marks what is adsorbed. Energies are electronic, with no zero-point energy unless they say so. PET-MAD ran with D3 dispersion. The slab is Rh72, with its lowest 36 atoms held, in a cell of 1.07 nm² by 25 Å, with a dipole correction. Its k-mesh is 2×2 shifted for structures and 3×3 for energies, which are extrapolated from a Gaussian smearing of 0.2 eV. Each energy had a search for lower electronic states. rev-vdW-DF2's also tested for a magnet, and the other methods have spin only where it found one. In a bond or a structure the slab's atoms are marked (s) and the layer's (l), and z is from the slab's highest atom under the layer alone. Atoms count as bonded within 1.22 times the sum of their covalent radii plus 0.1 Å, and hollows of different stacking aren't told apart. Wavenumbers are with the slab held still, so by the reduced mass the stretch of a bond to one of its atoms is too low, by up to about half where that atom is much the lighter. The layer is held still too, so the stretch of a heavy atom's bond to one of its light atoms can be several times too low. The layer's copies are spectators, and whatever the equation names is added to them. Every structure has that same count, which stay whole on the slab but are arranged anew, and its energy is taken against the layer alone, as its own search arranged it, which needn't be the lowest way. What is added can squeeze the spectators into the rest of a small cell, which can cost more than on a wide face at this coverage. Only a metal atom that is added, bare or in a complex, may bond to spectators, and not if one of its ligands is their like. Any other bond to one counts as another species, and so as another step. Whether such a layer would form, or last at a process's temperature, isn't tested here.", "the_layer_alone_in_rev-vdW-DF2": {"copies_by_their_bonds": {"C to 2 Rh": 6}}, "known_errors": ["Against 9 binding energies of H, O and small molecules on Ru, Rh and Ir, derived from measurements, the mean absolute error was 0.33 eV (29% of the mean size) in rev-vdW-DF2, 0.49 (43%) in r²SCAN+rVV10, 0.33 (29%) in optB88-vdW and 0.29 (25%) in RPBE. In rev-vdW-DF2, all of them were too strong. RPBE's error is mostly that of NH₃ and two alkanes, which it binds too weakly or not at all. In rev-vdW-DF2, 7 differences between them of over 0.2 eV (0.61 on average) were 25% off, and 100% had the right sign. So rev-vdW-DF2 missed our pass mark (0.2 eV and 25%, with differences under 50% off and 85% right in sign). Trends between faces are barely tested. No measured case had a halogen, a precursor or a large ligand, or was on Mo or a compound.", "That check is of clean faces. Among spectators only two values were checked, water's binding among O on Ru and CO's barrier to burning among O on Rh (with 0.44 of a layer, against the measured 0.5), and the mean absolute error was 0.18 eV (20% of the mean size) in rev-vdW-DF2, 0.33 (37%) in r²SCAN+rVV10, 0.18 (21%) in optB88-vdW and 0.27 (30%) in RPBE. These are too few for a pass.", "A lower arrangement may exist. A fragment that is no step's reactant has seldom had such a start.", "Of 161 random states and tops on covered faces, a search twice as long from another seed found one lower by over 0.1 eV for 29 (18%), by 1.12 eV at most, and only a higher one for 25. It found one for 1 of the 2 that had none.", "In 14 random cases with no spin in the narrower cells, VASP's r²SCAN+rVV10 gave the saddles' heights over their two ends within 0.008 eV of this program's on average (1.0% of their mean size), and 0.04 eV at worst."], "search": "The learned potential PET-MAD relaxed 68 starts, and then 32 changes to the lowest. Some were set aside, as it bonded to a spectator (12 starts); it broke up (2 starts). Another learned potential relaxed the lowest again. DFT relaxed 4 of the proposed structures.", "reaction": "2 H2O(g) + CH4(g) → COOH* + 3.5 H2(g)", "its_energy_eV": {"covered": {"rev-vdW-DF2": 1.13, "r²SCAN+rVV10": 1.17, "optB88-vdW": 1.02, "RPBE": 2.26, "range": "1.24 eV, 89% of their mean size (0.15 eV without RPBE)", "signs": "agree"}, "clean": {"rev-vdW-DF2": 0.97, "r²SCAN+rVV10": 1.05, "optB88-vdW": 0.89, "RPBE": 1.69}}, "rise_from_the_clean_face_eV": {"rev-vdW-DF2": 0.16, "r²SCAN+rVV10": 0.12, "optB88-vdW": 0.13, "RPBE": 0.57, "range": "0.45 eV, 184% of their mean size (0.04 eV without RPBE)", "signs": "agree"}, "in_rev-vdW-DF2": {"bonded": "O to 1 Rh; C to 1 Rh", "bonded_on_the_clean_face": "O to 1 Rh; C to 1 Rh", "bonds_to_the_slab_Å": {"O1–Rh(s)": [2.13], "C2–Rh(s)": [1.99]}, "own_bonds_Å": {"O1–C2": 1.26, "C2–O3": 1.32, "O3–H4": 0.98}, "bader_charge_e": -0.17, "bader_charges_e": {"O1": -1.04, "C2": 1.33, "O3": -1.07, "H4": 0.61}, "work_function_eV": {"the_layer_alone": 6.62, "with_it": 6.58}, "wavenumbers_cm-1": "78 157 163 263 350 458 596 710 1123 1212 1447 3529", "to_the_nearest_spectators_Å": ["H4–O(l) 2.22", "H4–O(l) 2.95", "O1–C(l) 3.18"], "structure_Å": "O1 0.00 0.00 1.15; C2 0.96 -0.81 1.02; O3 1.23 -1.56 2.07; H4 1.96 -2.20 1.88; Rh(s) -0.14 0.91 -0.77; Rh(s) 1.93 -0.79 -0.72; O(l) 2.37 -4.38 1.97; O(l) 4.77 -1.52 2.46; C(l) 1.41 2.83 1.51"}, "run_times": ["a search for a fragment's layers with the learned potential PET-MAD (116 atoms): 4,606 s on 16 vCPUs (AMD EPYC).", "anneals by molecular dynamics, and relaxations with a learned potential, and not DFT (84 atoms): 106 s on one shared H100.", "relaxations with a learned potential, and not DFT, 2 runs (84 to 88 atoms): 2 to 3 s each on one shared H100.", "rev-vdW-DF2 relaxation of a slab in our DFT code, 8 runs (84 to 88 atoms): 122 to 558 s each on 16 vCPUs (AMD EPYC, Intel Xeon).", "rev-vdW-DF2 single point on a slab in our DFT code, with a search for lower electronic states, 3 runs (84 to 88 atoms): 34 to 366 s each on 16 vCPUs (AMD EPYC).", "a search for a fragment's poses with the learned potential PET-MAD (76 atoms): 368 s on 16 vCPUs (AMD EPYC).", "a search for a fragment's poses among spectators with the learned potential PET-MAD (88 atoms): 344 s on 16 vCPUs (AMD EPYC).", "r²SCAN+rVV10 single point on a slab in our DFT code, with a search for lower electronic states, 2 runs (84 to 88 atoms): 277 to 304 s each on 16 vCPUs (AMD EPYC).", "optB88-vdW single point on a slab in our DFT code, with a search for lower electronic states, 2 runs (84 to 88 atoms): 65 to 94 s each on 16 vCPUs (AMD EPYC).", "RPBE single point on a slab in our DFT code, with a search for lower electronic states, 2 runs (84 to 88 atoms): 53 to 88 s each on 16 vCPUs (AMD EPYC, Intel Xeon).", "rev-vdW-DF2 force constants of an adsorbate by finite differences in our DFT code (88 atoms): 409 s on 16 vCPUs (AMD EPYC)."]}